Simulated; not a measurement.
{"formula": "NiFeS4", "space_group": "P2_1/c", "property": "orbital make-up of the electronic states", "method": {"name": "r²SCAN, with Löwdin's projections of the states", "program": "our DFT code", "known_error": "In our tests on 61 crystals, our DFT code and VASP agreed within 0.05 eV on a centre and 1 point on a share nine times in ten, but another choice of orbitals often changes a share by 10 to 60% of itself, and typically moves a centre by 0.1 eV, or by 0.3 for an early metal's d and 0.7 for a metal's p."}, "notes": ["Our DFT code projects the states on free atoms' orbitals, made orthogonal by Löwdin's method, and our own script averages over energy, so counts and shares are approximate.", "A shell's centre is the mean energy of the middle 80% of its filled states, over all its element's atoms, and its marks are the means around their 10% and 90% points. Its count includes its share of the bonds, so a formally empty shell has one too.", "Energies are from the valence-band top, and states are counted down to −12 eV, or −17 for S 3p. A shell may have gaps between its marks, so its centre is a mean and needn't be a level. Weight in a distant band can pull a mark far out, and the centre too.", "The shares of the highest filled and the lowest empty state are means over any states that are degenerate with them. Those within 0.3 eV can differ, since a flatter band nearby can outweigh that state.", "The rest of the states lies in shells that aren't named, such as most elements' outer s, or in no orbital, as between the atoms. Most metals' empty p shells aren't projected on, so their neighbours' counts and shares take in part of that weight.", "The remaining notes are on the crystal's structure and ground state.", "r²SCAN's large moments can open a gap in a chalcogenide or pnictide of Fe, Co or Ni that is really a metal, as FeSe is, though a real gap may also be over twice as wide.", "r²SCAN can choose the wrong magnetic order, or give one to a crystal that really has none."], "structure": {"cell": {"a": 5.556, "b": 5.537, "c": 5.532, "beta": 89.83}, "sites": [["Ni", "2a", 0, 0, 0], ["Fe", "2d", 0.5, 0, 0.5], ["S", "4e", 0.1187, 0.1037, 0.6039], ["S", "4e", 0.4001, 0.6173, 0.6176]], "relaxed_in": "r²SCAN", "starting_structure": "a calculated one from the Materials Project"}, "values": {"filled_shells": {"Ni 3d": {"electrons_per_atom": 8.5, "centre_eV": -2.84, "lower_mark_eV": -5.1, "upper_mark_eV": -1.6}, "Fe 3d": {"electrons_per_atom": 6.8, "centre_eV": -1.79, "lower_mark_eV": -4.7, "upper_mark_eV": -0.8}, "S 3p": {"electrons_per_atom": 4.4, "centre_eV": -5.0, "lower_mark_eV": -8.4, "upper_mark_eV": -2.0}}, "shares_within_0.3_eV_of_the_valence_band_top_percent": {"Fe 3d": 47, "S 3p": 33, "Ni 3d": 15, "the rest": 5}, "shares_within_0.3_eV_of_the_conduction_band_bottom_percent": {"Ni 3d": 47, "S 3p": 24, "Fe 3d": 21, "the rest": 8}, "shares_of_the_highest_filled_state_percent": {"Fe 3d": 51, "S 3p": 34, "Ni 3d": 10, "the rest": 4}, "shares_of_the_lowest_empty_state_percent": {"Ni 3d": 48, "Fe 3d": 33, "S 3p": 9, "the rest": 10}}, "ground_state": {"method": "r²SCAN", "program": "our DFT code", "energy_above_hull_meV_per_atom": 14, "magnetic_order": "antiferromagnetic"}, "run_times": {"this_property": ["Our DFT code, r²SCAN single point with density of states (12 atoms, 6×6×6 k-mesh, 10×10×10 k-mesh for the density of states, spin-polarised): 93 s on 16 vCPUs (AMD EPYC)."]}}